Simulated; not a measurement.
{"formula": "BaSrPdO3", "space_group": "C2/m", "property": "band gap under pressure", "method": {"name": "r²SCAN, from cells of slightly less and more volume with the shape and atoms relaxed, at 0 K", "program": "dft", "known_error": "In our tests of r²SCAN on nine mostly stiff crystals without moments, the gap's dE/d ln V was on average 1.0 eV from the measured one and its dE/dP 7 meV per GPa, though a soft crystal's error per GPa can be many times that."}, "caution": "Some of these results are doubtful; see the notes after them.", "values": {"gap_slope_with_pressure_meV_per_GPa": 0.4, "gap_slope_with_log_volume_eV": -0.04, "least_direct_gap_slope_with_log_volume_eV": -1.3, "hydrostatic_bulk_modulus_GPa": 98.7}, "structure": {"cell": {"a": 13.551, "b": 4.036, "c": 7.42, "beta": 105.82}, "sites": [["Ba", "4i", 0.1448, 0, 0.0749], ["Sr", "4i", 0.1473, 0, 0.5712], ["Pd", "4i", 0.4994, 0, 0.7402], ["O", "4i", 0.0005, 0, 0.7221], ["O", "4i", 0.3412, 0, 0.6598], ["O", "4i", 0.3433, 0, 0.1838]], "relaxed_in": "r²SCAN", "starting_structure": "a calculated one from the Alexandria database"}, "ground_state": {"method": "r²SCAN", "program": "dft", "energy_above_hull_meV_per_atom": 3, "band_gap_eV": 0.55, "magnetic_order": "none"}, "notes_on_the_results": {"notes": ["With 2% less and more volume (steps of 0.02 in ln V), and the shape and atoms relaxed, the pressure changes by +2.06 and −1.89 GPa, which is a bulk modulus of 98.7 GPa. Each 1% of volume changes a by 0.29%, b by 0.21% and c by 0.52%, and the angles too.", "The r²SCAN gap changes by 0 meV when squeezed and by −1 meV when stretched, so dE/d ln V is −0.04 eV and dE/dP is 0.4 meV per GPa.", "The least direct gap changes by +26 meV when squeezed and by −26 meV when stretched, so its dE/d ln V is −1.30 eV and its dE/dP is 13.2 meV per GPa.", "A slope of under 1 eV in the volume is within the method's error, so even its sign is unsure.", "The remaining notes are on the crystal's structure and ground state.", "In our tests on compounds of Rh, Ir, Pd, Pt or Au with oxygen or a halogen, so narrow a gap in r²SCAN was typically 45 to 65% narrower than HSE06's, which may itself be too wide."]}, "run_times": {"this_property": ["r²SCAN relaxation in a fixed cell, 7 runs (12 atoms, 200 k-points): from 14 s (1 step) to 30 s (7 steps) on 16 vCPUs (AMD EPYC), summing to 2.5 min.", "r²SCAN single point with band energies, 3 runs (12 atoms, bands at 57 k-points): from 9 s (120 k-points) to 12 s (128 k-points) on 16 vCPUs (AMD EPYC), summing to 31 s.", "Together these used 48 vCPU-minutes."]}}